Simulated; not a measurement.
{"title": "the first reaction of H₂O₂ near the Si–Si back bond of (*Si)(*SiH)SiF₂, on Si(110), with one H on each top Si atom (after 1 HF)", "sort": "an etchant's first reaction at a bond", "process": "chemical etching, by neutral molecules or atoms in a vacuum, with no ions, light or solvent", "equation": "the surface + H₂O₂(g) → H₂O (near the surface, with no covalent bond to it) + O (on the site's own Si49 and its neighbour Si58), with the surface's Si49–Si58 parted", "notation": "A star marks an atom that is bound to the rest of the solid, a dot a dangling bond, and (g) one molecule or atom in the gas.", "surface": "Si(110), with one H on each top Si atom. On the reacting Si atom, F took the place of H. The surface had already been through (*Si)(*SiH)₂SiF + HF(g) → (*Si)(*SiH)SiF₂ + *SiH₂. Each earlier step gave the lowest such product that a search found, whatever its barrier.", "molecules": ["H₂O₂, hydrogen peroxide"], "method": {"slab": "The slab was cut from the bulk crystal, with 5 atomic layers and an H-capped back. The lowest layer and its H are held. For this record DFT relaxed all but the 24 held atoms of the slab's 86 (Si₆₀H₂₄F₂), in a periodic cell of 11.53 by 10.87 Å at 90° (1.25 nm²) that is 27.5 Å high. The cell's sides and the held atoms' places were set beforehand, with our DFT code, another plane-wave PAW code.", "dft": "Plane-wave PAW DFT in VASP 6.6.1, with a cutoff of 500 eV, a 2×2 mesh of k-points shifted from Γ by 0.5 and 0.5 of a step, Gaussian smearing of 0.01 eV and a dipole correction. Each gas is one molecule in a box, at the same cutoff. The PAW datasets are VASP's F_GW_new, H_GW, O_GW_new and Si, whose projectors are applied in real space on slabs. Structures were converged on r²SCAN+rVV10's own forces, to 0.03 eV/Å unless a doubt says otherwise, by our optimiser, in which a learned potential only chooses the next point. Each energy is then a single point from a fresh start, with its total moment held at a whole number. Where a closed shell on a slab had orbitals that polarise easily, or a narrow gap, a start with opposed moments was tried too, and a triplet if that won, if the gap was narrow or, in r²SCAN+rVV10, if one atom had filled and empty levels close together. A molecule with a small gap was tried at other total moments. Other methods began from r²SCAN+rVV10's moments, and on a slab kept an open shell's total. The lowest state is given, and that search can miss a lower one. The values in HSE06-D3(BJ), rev-vdW-DF2 and RPBE are such single points on r²SCAN+rVV10's structures, and not those methods' own minima or saddles. RPBE has no dispersion term, so can put a state that dispersion binds, as it does a large adsorbed molecule, far too high. Short launches in RPBE start each run, seed its spins, and print the charges of r²SCAN+rVV10's orbitals, which they then hold still. Their energies and forces, of which VASP can warn, aren't used. HSE06's exact exchange is on VASP's coarser grid (PRECFOCK = Fast), which by an estimate puts about 1% of such cases off by 0.02 to 0.05 eV, or over 10% of a small value.", "search": "Paths were searched with the potential PET-MAD (PET-MAD-S 1.6, learned from r²SCAN without spin), with D3(BJ) added. From 3 choices of reacting atoms it relaxed 112 poses with the bonds half made, tried to climb from 17 of them to saddles, and drove the bonds from 10 other starts, and found 25 paths, repeats included. The choices were of these sorts: end on; side on. 4 of the lowest paths were then tried in DFT. The record gives one that runs downhill from the gas if there is one, and otherwise the lowest, preferring those without side reactions. Each saddle has a negative curvature in DFT, and was followed down on both sides. A lower path, or another reaction altogether, may exist. Any barrier between the gas and the path's start wasn't searched for in DFT. Beside those counts, a second search from 40 new starts, with another learned potential, offered DFT no further path. Paths that begin after some other reaction were refused.", "clusters": "A value “on a cluster” is the slab's in HSE06-D3(BJ), plus the named method's less HSE06-D3(BJ)'s on H16F2O2Si6, which is cut from each structure around the reacting atoms, with H on its 10 cut bonds. A gas is its own cluster. Those runs are PySCF's, all-electron and scalar-relativistic (X2C), with density fitting and no counterpoise correction. The functionals are in x2c-TZVPPall with added diffuse functions, and the VV10 and rVV10 terms are evaluated on densities that were converged without them. CCSD(T) is on restricted Hartree–Fock orbitals in x2c-TZVPPall, with a frozen core, and without the empty natural orbitals that MP2 and HSE06 hardly fill. MP2 adds those orbitals and the step to x2c-QZVPPall with diffuse functions, without extrapolating. Whatever the cluster leaves out, such as most of a molecule's binding by dispersion, stays the hybrid's. As a test of the cut, the change from r²SCAN+rVV10 to HSE06-D3(BJ) in the barrier differs by 0.02 eV between cluster and slab, or 8% of that value. In six steps of deposition, ωB97M-V's values on a cluster lay a mean 0.07 eV (6%) from its values on the whole slab in our DFT code, mostly binding more, and 0.19 eV (25%) for one adsorption.", "zero_point_terms": "They are harmonic, from the vibrations of 10 atoms at and around the reacting bonds, with all the others held. DFT's are from central differences of 0.03 Å, which soften the turning of an X–H, so that a free H₂'s or HF's reads up to about 200i cm⁻¹. "}, "known_errors": ["Where 17 saddles from the same search were set against experiments, mostly for small molecules on silicon and metals, r²SCAN+rVV10's energy from the gas was off by 0.38 eV on average (70% of their mean size), and too low in 16. Against seven measured activation energies of eliminations from silanes, halodisilanes and germanes in the gas, r²SCAN+rVV10 with zero-point terms was off by 0.18 eV on average (8%), and missed our mark on the changes between like reactions (0.28 eV off, or about 100% of their mean size). On those molecules ωB97M-V (7%) and CCSD(T) (5%) met our marks. The highest step of one atom's removal didn't predict the measured activation energies of eight whole etches of Si and SiO₂, and missed our mark. Three of those, all by halogens or their atoms, had a stage for which no path to a stable product was found, and the other five were off by 0.8 eV on average (about 80%). These checks, and any counts of repeated searches, are from calculations in our DFT code, another code. The quickest 26 of 28 steps that were searched afresh in both codes had the same sort of outcome, though in one a search found only a part of the path. Their r²SCAN+rVV10 barriers and other energies differed by a mean 0.018 eV (under 2%), and by at most 0.05 eV but for two reaction energies (0.13 and 0.28 eV), whose searches probably found different products. The other 2 weren't compared.", "In a random 44 steps with a whole barrier, a harder search from another seed moved that by a mean 0.04 eV (3%), and lowered no highest saddle by over 0.05 eV, but in two it found only a barrier 0.3 or 0.5 eV (5 or 48%) higher. Of eight with a partial or stray path, it lowered one by 1.05 eV (75% of those barriers' mean). Of 11 with no barrier, it gave a saddle in one. ", "Energies are electronic ones, extrapolated to no smearing, with no zero-point, thermal or entropy terms and no spin–orbit coupling. They hold for this slab and coverage, and the slab's size wasn't varied for this case.", "A surface that earlier steps prepared may not be in its lowest form. ", "Only this bond was searched, so the etchant may react more easily at another. ", "An earlier step can leave the site far uphill, by up to 4 eV on diamond and SiC and about 1 eV on H-ended (110) faces of Si and Ge. The next step can relieve that strain, which may then be half or more of its reaction energy."], "doubts": ["Some of these results are doubtful; see the notes after them."], "reacting_bonds": {"mechanism_searched": "A search for the cleavage of just this bond found no path from the whole etchant and surface. So this one asked only for one O–O bond's parting beside it, and the equation tells what followed.", "how_the_search_began": "end on", "bonds_to_break": ["O87–O88"], "pairs_that_the_search_drew_together": ["Si49–O87"]}, "outcome": "One saddle was found on the path.", "values": [{"quantity": "barrier", "definition": "The energy of the saddle less that of the adsorbed complex. The path itself starts 0.06 eV above the latter, and no barrier between those two was calculated.", "eV": {"r²SCAN+rVV10": 0.27, "CCSD(T) on a cluster": 0.69, "HSE06-D3(BJ)": 0.63, "rev-vdW-DF2": 0.21, "RPBE": 0.43, "ωB97M-V on a cluster": 0.83}, "agreement": "The slab's 3 methods with dispersion span 0.42 eV, or 156% of r²SCAN+rVV10's value.", "zero_point_term_to_add_eV": {"r²SCAN+rVV10": -0.03}}, {"quantity": "saddle's energy from the gas", "definition": "The energy of the saddle less that of the reactants apart. It's negative where the saddle lies below the gas's level.", "eV": {"r²SCAN+rVV10": -0.08, "CCSD(T) on a cluster": 0.39, "HSE06-D3(BJ)": 0.35, "rev-vdW-DF2": -0.1, "RPBE": 0.44, "ωB97M-V on a cluster": 0.52}, "agreement": "The slab's 3 methods with dispersion disagree on the sign, and span 0.45 eV. RPBE, without dispersion, has the opposite sign to r²SCAN+rVV10. CCSD(T) on a cluster has the opposite sign to r²SCAN+rVV10. ωB97M-V on a cluster has the opposite sign to r²SCAN+rVV10.", "zero_point_term_to_add_eV": {"r²SCAN+rVV10": 0.01}}, {"quantity": "reverse barrier", "definition": "The energy of the saddle less that of the path's end.", "eV": {"r²SCAN+rVV10": 5.54, "CCSD(T) on a cluster": 6.18, "HSE06-D3(BJ)": 5.82, "rev-vdW-DF2": 5.12, "RPBE": 5.1, "ωB97M-V on a cluster": 6.26}, "agreement": "The slab's 3 methods with dispersion span 0.70 eV, or 13% of r²SCAN+rVV10's value.", "zero_point_term_to_add_eV": {"r²SCAN+rVV10": -0.04}}, {"quantity": "adsorption energy", "definition": "The energy of the adsorbed complex less that of the reactants apart. It's negative where the gas binds, before it reacts. Only places near the reacting sites were searched.", "eV": {"r²SCAN+rVV10": -0.36, "CCSD(T) on a cluster": -0.29, "HSE06-D3(BJ)": -0.28, "rev-vdW-DF2": -0.31, "RPBE": 0.01, "ωB97M-V on a cluster": -0.31}, "agreement": "The slab's 3 methods with dispersion agree on the sign, and span 0.08 eV, or 22% of r²SCAN+rVV10's value.", "zero_point_term_to_add_eV": {"r²SCAN+rVV10": 0.05}}, {"quantity": "reaction energy", "definition": "The energy of the path's end less that of the reactants apart. It's negative where the step releases energy. The product is the minimum in which this path ends, and may not be the lowest.", "eV": {"r²SCAN+rVV10": -5.62, "CCSD(T) on a cluster": -5.79, "HSE06-D3(BJ)": -5.47, "rev-vdW-DF2": -5.22, "RPBE": -4.65, "ωB97M-V on a cluster": -5.74}, "agreement": "The slab's 3 methods with dispersion agree on the sign, and span 0.40 eV, or 7% of r²SCAN+rVV10's value. RPBE, without dispersion, has the same sign as r²SCAN+rVV10.", "zero_point_term_to_add_eV": {"r²SCAN+rVV10": 0.05}}], "rate_constants": {"about": "log₁₀ of rates in s⁻¹ over one saddle at one site, by harmonic transition-state theory. Each takes its method's energies, and r²SCAN+rVV10's quantum vibrations of the atoms that the zero-point terms cover, with those under 50 cm⁻¹ raised to that. The spread is that of the methods with dispersion. It isn't the whole error, since tunnelling, other paths, anharmonic motion and the other atoms' entropy are left out. None is given where a barrier is too low for the theory, or from a molecule that the method binds by under 3kT. They haven't been checked against measurements, and aren't rates of growth or etching.", "tables": [{"of": "From the gas over the saddle. It's for a free site and an ideal gas at 1 Torr, and holds while adsorbed molecules mostly desorb again. None is given where they would mostly fill the site.", "rates": [{"celsius": 25, "log10_per_second": {"r²SCAN+rVV10": 2.5, "CCSD(T) on a cluster": -5.5, "HSE06-D3(BJ)": -4.8, "rev-vdW-DF2": 2.9, "RPBE": -6.3, "ωB97M-V on a cluster": -7.6}, "spread_in_decades": 10.5}, {"celsius": 250, "log10_per_second": {"r²SCAN+rVV10": 2.2, "CCSD(T) on a cluster": -2.4, "HSE06-D3(BJ)": -2.0, "rev-vdW-DF2": 2.4, "RPBE": -2.9, "ωB97M-V on a cluster": -3.6}, "spread_in_decades": 6.0}, {"celsius": 600, "log10_per_second": {"r²SCAN+rVV10": 2.2, "CCSD(T) on a cluster": -0.6, "HSE06-D3(BJ)": -0.3, "rev-vdW-DF2": 2.3, "RPBE": -0.9, "ωB97M-V on a cluster": -1.3}, "spread_in_decades": 3.6}]}, {"of": "From the adsorbed complex over the saddle. The molecule can desorb instead, so this doesn't rank gases by how readily they react.", "rates": [{"celsius": 25, "log10_per_second": {"r²SCAN+rVV10": 7.5, "CCSD(T) on a cluster": 0.5, "HSE06-D3(BJ)": 1.4, "rev-vdW-DF2": 8.5, "RPBE": null, "ωB97M-V on a cluster": -1.9}, "spread_in_decades": 10.4}, {"celsius": 250, "log10_per_second": {"r²SCAN+rVV10": 9.2, "CCSD(T) on a cluster": 5.2, "HSE06-D3(BJ)": 5.7, "rev-vdW-DF2": 9.8, "RPBE": null, "ωB97M-V on a cluster": 3.8}, "spread_in_decades": 6.0}, {"celsius": 600, "log10_per_second": {"r²SCAN+rVV10": 10.1, "CCSD(T) on a cluster": 7.7, "HSE06-D3(BJ)": 8.0, "rev-vdW-DF2": 10.4, "RPBE": null, "ωB97M-V on a cluster": 6.9}, "spread_in_decades": 3.5}]}, {"of": "Backwards from the path's end over the saddle.", "rates": [{"celsius": 25, "log10_per_second": {"r²SCAN+rVV10": -81.4, "CCSD(T) on a cluster": -92.2, "HSE06-D3(BJ)": -86.1, "rev-vdW-DF2": -74.3, "RPBE": -73.9, "ωB97M-V on a cluster": -93.6}, "spread_in_decades": 19.3}, {"celsius": 250, "log10_per_second": {"r²SCAN+rVV10": -41.5, "CCSD(T) on a cluster": -47.7, "HSE06-D3(BJ)": -44.2, "rev-vdW-DF2": -37.4, "RPBE": -37.2, "ωB97M-V on a cluster": -48.4}, "spread_in_decades": 11.0}, {"celsius": 600, "log10_per_second": {"r²SCAN+rVV10": -20.3, "CCSD(T) on a cluster": -24.0, "HSE06-D3(BJ)": -21.9, "rev-vdW-DF2": -17.8, "RPBE": -17.7, "ωB97M-V on a cluster": -24.4}, "spread_in_decades": 6.6}]}]}, "states": {"about": "All of these are r²SCAN+rVV10's, unless a key names another method. An atom's number is its place in the cell, and a bonded neighbour is any atom within about 1.3 times the sum of the covalent radii, which at a saddle can be a mere contact. Energies count from the surface before the step, with any arriving gas far away. An imaginary wavenumber is from DFT's curvature along a direction that the optimiser's model gave, so its size is roughly a lower limit. Stiff vibrations are the harmonic ones above 1300 cm⁻¹, of the atoms around the reacting bonds alone. A slab's gap and edges are those of the whole thin slab at its k-points, surface states and underside included, so they aren't the material's own. Those points omit Γ, so they can overstate even the slab's gap, and serve only to compare states. Where a molecule has no bound empty level, its LUMO is a state of its box. The dipole is the whole cell's, and is positive where its positive end is on top. Bader's charges are left out where their basins were doubtful, and on a slab with covalent bonds between like atoms, where their signs can mislead. Hirshfeld's are on another scale, and are usually several times smaller. ", "in_order": [{"state": "the surface before the step", "is": "a minimum", "stiff_vibrations_per_cm": [2154], "bonded_neighbours_Å": {"Si49": "F85 1.62, F84 1.62, Si58 2.35, Si46 2.38"}, "hirshfeld_charges_e": {"Si49": 0.3}, "gap_eV": {"r²SCAN+rVV10": 2.05, "HSE06-D3(BJ)": 2.49}, "band_edges_from_the_vacuum_eV": {"r²SCAN+rVV10": {"highest_filled": -5.5, "lowest_empty": -3.45}, "HSE06-D3(BJ)": {"highest_filled": -5.75, "lowest_empty": -3.26}}, "dipole_e_Å": -0.14}, {"state": "the arriving gas", "is": "a molecule of H₂O₂", "lengths_Å": {"O87–O88": 1.45}, "stiff_vibrations_per_cm": [1326, 1430, 3721, 3733], "bonded_neighbours_Å": {"O87": "H89 0.97, O88 1.45", "O88": "H90 0.97, O87 1.45"}, "hirshfeld_charges_e": {"O87": -0.16, "O88": -0.16}, "homo_lumo_gap_eV": {"r²SCAN+rVV10": 5.91, "HSE06-D3(BJ)": 7.35}}, {"state": "the adsorbed complex", "is": "a minimum off the path, the lowest that was found with the gas whole, which may lie at another site", "energy_eV": -0.36, "lengths_Å": {"O87–O88": 1.45, "H90–F84": 1.9, "O87–Si58": 3.18}, "stiff_vibrations_per_cm": [1349, 1435, 2173, 3649, 3708], "bonded_neighbours_Å": {"Si58": "H81 1.49, Si51 2.35, Si49 2.35, Si40 2.36", "F84": "Si49 1.63", "O87": "H89 0.97, O88 1.45", "O88": "H90 0.97, O87 1.45", "H90": "O88 0.97"}, "hirshfeld_charges_e": {"Si58": 0.07, "F84": -0.15, "O87": -0.13, "O88": -0.16, "H90": 0.12}, "gap_eV": {"r²SCAN+rVV10": 2.05, "HSE06-D3(BJ)": 2.49}, "dipole_e_Å": -0.28}, {"state": "the path's start", "is": "a minimum", "energy_eV": -0.3, "lengths_Å": {"O87–O88": 1.45, "Si49–O87": 3.17}}, {"state": "the saddle", "is": "a saddle", "energy_eV": -0.08, "lengths_Å": {"O87–O88": 1.64, "Si49–O87": 1.91}, "imaginary_wavenumber_per_cm": 303, "stiff_vibrations_per_cm": [2114, 3653, 3700], "bonded_neighbours_Å": {"Si49": "F84 1.62, F85 1.65, H86 1.82, O87 1.91, Si46 2.46, Si58 2.48", "O87": "H89 0.97, Si49 1.91", "O88": "H90 0.97"}, "hirshfeld_charges_e": {"Si49": 0.29, "O87": -0.07, "O88": -0.18}, "gap_eV": {"r²SCAN+rVV10": 1.39, "HSE06-D3(BJ)": 1.96}, "dipole_e_Å": -0.09}, {"state": "the path's end", "is": "a minimum", "energy_eV": -5.62, "lengths_Å": {"O87–O88": 2.96, "Si49–O87": 1.64}, "stiff_vibrations_per_cm": [1631, 2205, 3705, 3846], "bonded_neighbours_Å": {"Si49": "F85 1.60, F84 1.60, O87 1.64, Si46 2.37", "O87": "Si49 1.64, Si58 1.66", "O88": "H90 0.96, H89 0.97"}, "hirshfeld_charges_e": {"Si49": 0.42, "O87": -0.28, "O88": -0.3}, "gap_eV": {"r²SCAN+rVV10": 2.06, "HSE06-D3(BJ)": 2.49}, "dipole_e_Å": -0.15, "other_bonds_since_the_reactants": "Si58–O87 and O88–H89 formed, and Si49–Si58 and O87–H89 parted"}]}, "structures": {"about": "Positions in Å of the reacting groups and the atoms that hold them, with the vacuum along +z. The minima and saddles are r²SCAN+rVV10's. The slab is periodic in its plane, so two bonded atoms may be printed a cell apart.", "the path's start": "Si46 5.81 2.68 13.04; Si49 6.19 3.71 15.16; Si58 7.76 5.46 14.92; F84 7.17 2.69 15.95; F85 4.94 3.49 16.18; H86 5.07 5.13 14.61; O87 5.91 5.72 17.59; O88 4.86 5.15 18.42; H89 6.68 5.60 18.17; H90 4.66 4.35 17.89", "the saddle": "Si46 5.84 2.73 13.10; Si49 6.06 3.74 15.33; Si58 7.77 5.46 14.88; F84 7.08 2.72 16.08; F85 4.68 3.05 15.91; H86 4.98 5.04 14.67; O87 5.96 4.90 16.84; O88 5.04 4.57 18.15; H89 6.81 4.90 17.31; H90 4.62 3.78 17.77", "the path's end": "Si46 5.83 2.64 13.06; Si49 5.95 3.52 15.26; Si58 7.93 5.69 15.00; F84 7.03 2.59 15.99; F85 4.68 3.27 16.19; H86 4.68 4.62 14.22; O87 6.53 5.02 15.58; O88 5.85 6.65 17.94; H89 5.99 5.98 17.27; H90 5.67 6.16 18.75"}, "notes_on_the_results": {"doubts": ["By the path's end, Si49–Si58 and O87–H89 parted too. The search didn't ask for that, and the energies include it."]}, "run_times": ["search for the lowest product with the learned potential PET-MAD and D3(BJ), 2 runs (86 to 90 atoms): 248 to 530 s each on 16 vCPUs (AMD EPYC).", "relaxations with the learned potential PET-MAD and D3(BJ) (86 atoms): 125 s on 8 vCPUs (AMD EPYC).", "search for the step's paths with the learned potential PET-MAD and D3(BJ), 2 runs (90 atoms): 1,679 to 4,236 s each on 16 vCPUs (AMD EPYC).", "starts for a second search with the learned potential PET-MAD and D3(BJ), 2 runs (90 atoms): 234 to 410 s each on 8 vCPUs (AMD EPYC, Intel Xeon).", "searches for saddles and their ends with a learned potential, and not DFT, 2 runs (90 atoms): 138 to 274 s each on one shared H100.", "single points of a molecule or a capped cluster in HSE06-D3(BJ), ωB97M-V, r²SCAN+rVV10, in a triple-zeta basis, in PySCF, 5 runs (4 to 26 atoms): 19 to 701 s each on 8 vCPUs (AMD EPYC, Intel Xeon).", "CCSD(T) of a molecule or a capped cluster in a triple-zeta basis, with MP2 in a quadruple-zeta one, in PySCF, 4 runs (22 to 26 atoms): 624 to 3,437 s each on 16 vCPUs (AMD EPYC, Intel Xeon).", "CCSD(T) of a molecule or a capped cluster in a triple-zeta basis, with MP2 in a quadruple-zeta one, in PySCF (4 atoms): 10 s on 8 vCPUs (AMD EPYC).", "search for open lines to the bond with the learned potential PET-MAD and D3(BJ) (90 atoms): 1,035 s on 16 vCPUs (AMD EPYC).", "search for an intact product with the learned potential PET-MAD and D3(BJ) (90 atoms): 465 s on 16 vCPUs (Intel Xeon)."]}